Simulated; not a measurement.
{"formula": "CsLiCl2", "space_group": "C2/c", "property": "large polarons", "method": {"name": "r²SCAN+rVV10, by Fröhlich's model and Feynman's solution of it, from the band masses, the Born charges and the vibrations at Γ, with the response to a field in r²SCAN", "program": "dft", "known_error": "In our tests on six simple semiconductors and halides, the electrons' coupling lay within 20% of the value that follows from measurements in five (listed by Devreese, arXiv:cond-mat/0004497) and was half of it in CuCl (whose measured phonon we took from memory), and holes, edges of d or f bands and compounds of Pb, Bi or Po weren't tested."}, "notes": ["Masses are in electron masses, at the polar phonons' energy from each band edge, and α is the Fröhlich coupling. The model leaves out short-range forces, which can trap a carrier whatever its α.", "The remaining notes are on the crystal's structure and ground state.", "The gap of a halide in r²SCAN+rVV10 is typically 25 to 35% too narrow, by our tests."], "values": {"electron_frohlich_coupling": 3.86, "electron_polaron_binding_meV": 89, "electron_polaron_mass_m_e": 1.1, "hole_frohlich_coupling": 11.7, "hole_polaron_binding_meV": null, "hole_polaron_mass_m_e": null, "mean_longitudinal_polar_phonon_meV": 22}, "structure": {"cell": {"a": 7.164, "b": 13.422, "c": 9.691, "beta": 97.26}, "sites": [["Cs", "8f", 0.2216, 0.0983, 0.4364], ["Li", "8f", 0.2409, 0.1974, 0.8665], ["Cl", "4e", 0, 0.3168, 0.25], ["Cl", "4e", 0, 0.8969, 0.25], ["Cl", "8f", 0.2004, 0.3677, 0.9081]], "relaxed_in": "r²SCAN+rVV10", "starting_structure": "a calculated one from the Materials Project"}, "ground_state": {"method": "r²SCAN+rVV10", "program": "dft", "energy_above_hull_meV_per_atom": 2, "magnetic_order": "none"}, "notes_on_the_results": {"notes": ["ε∞ is 2.48 and ε₀ is 5.60, and 1/ε∞ − 1/ε₀, as a mean over directions, is 0.224. The longitudinal polar modes that screen most lie between 13 and 53 meV. One mean stands for them only roughly.", "Electrons, at Γ: the conductivity mass is 0.43, and α uses ⟨√m⟩² = 0.43. Summed over the polar modes, α is 3.86, and with a mean phonon of 22 meV the length √(ħ/2mω) is 20.1 Å. The polaron is bound by 89.3 meV, and its mass is 1.1.", "Holes, at Γ: the conductivity mass is 2.6, and α uses ⟨√m⟩² = 3.9. Summed over the polar modes, α is 11.68, and with a mean phonon of 22 meV the length √(ħ/2mω) is 6.7 Å. The polaron is bound by 376 meV, and its mass is 1400. With the band's anisotropy, the coupling adds to the polaron's mass, to first order, as α = 18.48 would in a round band. By direction and band, the masses run from about 0.68 to 16 or more, so one mass stands for them only roughly. The polaron's binding and mass count as no value, since so strongly coupled a carrier may well trap itself and hop, which a large polaron's model doesn't describe. At 0.51 Å⁻¹ from this edge the band is still within 0.03 eV of it, so these carriers' values are rough.", "Each band within 0.12 eV of an edge is calculated out to 0.4 Å⁻¹ from it, and interpolated smoothly between the calculated directions. The conductivity mass is from the carriers' mean squared speed in those bands, by Boltzmann's weights. Their kT is set to two fifths of the phonons' energy, so that a parabolic band's current would be carried at that energy.", "For the coupling and the range of masses, a band is taken as a parabola in each direction, which understates α and the polaron's mass where it flattens further out. Where it doesn't reach the phonons' energy, the parabola is fitted where it comes nearest to that, and is rough. In the coupling, a split-off band counts by its Boltzmann factor at 300 K, or is left out if it's over 0.04 eV away and flat in some direction. A polaron's mass is the conductivity mass times the factor that Feynman's whole solution gives for the ellipsoid that best fits its band."]}, "run_times": {"this_property": ["r²SCAN+rVV10 finite-difference Γ-point phonons with their ground state (16 atoms, 24 k-points): 93 s on 16 vCPUs (Intel Xeon).", "r²SCAN DFPT permittivity and Born charges with their ground state (16 atoms, 24 k-points, further k-points of its own for the field's response): 13 s on 16 vCPUs (AMD EPYC).", "r²SCAN+rVV10 single point with band energies (16 atoms, 24 k-points, bands at 105 k-points): 18 s on 16 vCPUs (Intel Xeon).", "Together these used 33 vCPU-minutes."]}}